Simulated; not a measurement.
{"formula": "SrRh2As2", "space_group": "P4/nmm", "property": "plasma frequency and Fermi velocity", "method": {"name": "r²SCAN", "program": "The DFT code and BoltzTraP2 26.3.1", "known_error": "In our tests on 28 metals, its plasma frequencies missed the measured ones by 13% in the median and were mostly too high, most of all in the magnets Fe and FeSn, at 1.7 and 2.6 times the measured."}, "notes": ["BoltzTraP2 interpolated the bands from 680 irreducible k-points. The sums over the Fermi surface are at 300 K, without spin–orbit coupling. The plasma frequency is Drude's, unscreened. All electrons are taken to have one mean free path λ, which isn't calculated. Correlations that make electrons heavier are left out.", "These are the figures of the magnetic order that is given, and can change much with that order."], "caution": "The crystal's structure or ground state is in some doubt; see the notes after the results.", "values": {"plasma_frequency_eV": 4.08, "rms_fermi_velocity_1e5_m_per_s": 4.85, "resistivity_times_mean_free_path_1e-16_ohm_m2": 15.2, "lowest_plasma_frequency_eV": 2.5, "highest_plasma_frequency_eV": 4.68, "resistivity_times_mean_free_path_along_best_axis_1e-16_ohm_m2": 11.4, "resistivity_times_mean_free_path_along_worst_axis_1e-16_ohm_m2": 44.7, "spin_polarisation_of_current_percent": 5}, "structure": {"origin_choice": 2, "cell": {"a": 4.351, "c": 9.926}, "sites": [["Sr", "2c", 0.25, 0.25, 0.2566], ["Rh", "2a", 0.75, 0.25, 0], ["Rh", "2c", 0.25, 0.25, 0.6173], ["As", "2b", 0.75, 0.25, 0.5], ["As", "2c", 0.25, 0.25, 0.8703]], "relaxed_in": "r²SCAN", "starting_structure": "a calculated one from the Open Quantum Materials Database"}, "ground_state": {"method": "r²SCAN", "program": "dft", "energy_above_hull_meV_per_atom": 48, "magnetic_order": "ferromagnetic", "kind_of_order_is_decided_in_this_method": false}, "notes_on_the_results": {"notes": ["The plasma frequency is 4.68 eV in the ab plane and 2.50 along c, with a root mean square of 4.08.", "The resistivity times λ is 11.4 × 10⁻¹⁶ Ω m² in the ab plane and 44.7 along c, with a harmonic mean of 15.2.", "The mean plasma frequency is 2.96 eV for the majority spin and 2.81 eV for the minority spin, which add in squares. In these sums the two spins have 0.29 and 0.21 states per eV and atom, with root-mean-square velocities of 4.63 and 5.15 × 10⁵ m/s. With one relaxation time, the current's spin polarisation is 5%, in favour of the majority spin.", "The remaining notes are on the crystal's structure and ground state.", "The crystal lies 48 meV per atom above another structure of this formula, one from our own calculations in space group P2_1/c.", "Another structure of this formula, one from the Materials Project in space group I4/mmm, lies 41 meV per atom below the crystal.", "The magnetic order is undecided, since the lowest states are too close to rank with confidence. DFT often gives a metal weak moments that the real one lacks, so this one's may not be real."]}, "run_times": {"this_property": ["r²SCAN single point with band energies, 8 runs (10 atoms, 512 k-points, spin-polarised): from 25 s (bands at 126 k-points) to 75 s (bands at 340 k-points) on 16 vCPUs (Intel Xeon), summing to 6.5 min.", "BoltzTraP2, band interpolation and Boltzmann transport, 4 runs (10 atoms): from 4 s (15 bands, 50 irreducible k-points) to 8 s (15 bands, 680 irreducible k-points) on 4 vCPUs (AMD EPYC), summing to 24 s.", "Together these used 1.8 vCPU-hours."]}}